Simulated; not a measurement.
{"material": "Y4PdGa12", "space_group": "Im-3m (229)", "method": "Plane-wave PAW DFT in our DFT code, on a perfect, fully ordered crystal, which may really be disordered, or stable only at another pressure or temperature. The main method, r²SCAN, relaxed it at 0 K within its space group, and searched its primitive cell for a lower electronic or magnetic state. Its Fermi surface is in r²SCAN, PBEsol, LAK (the meta-GGA of Lebeda, Aschebrock and Kümmel), HSE06 and r²SCAN with spin–orbit coupling, all from that structure and any moments, with no further search. Spin–orbit coupling is left out unless it's named. The interpolated bands were cut into sheets at a row of energies, for a thermal mean at 295 K, and Chambers's formula was summed over the electrons' semiclassical orbits on them, without magnetic breakdown. Except in any section on phonons, the scattering isn't calculated. Every state is assumed to have either the same mean free path λ or the same relaxation time, whose size then cancels from the weak-field Hall coefficient. In r²SCAN, PBEsol, LAK, HSE06 and r²SCAN with spin–orbit coupling the sheets are the program's coarser ones, since the run with the usual ones failed. The Hall tensors for assumed scattering in r²SCAN, PBEsol, LAK, HSE06 and r²SCAN with spin–orbit coupling, at 295 K, and any bands' parts of them, come instead from further runs, in which our own code summed the weak-field limit of Chambers's formula over the sheets' triangles, with no orbits. Those sheets were cut at the usual accuracy.", "definitions": "The Hall tensor R is that of E = (R B) × J, and is negative for electrons. Its mean is a third of its trace. The Hall density is 1/|eR|, from that mean, and counts the carriers only for a single round pocket. ρλ is the resistivity times an equal path, and its mean is that of the mean conductivity. The Hall mobility is the size of the mean R over the mean resistivity, so in an anisotropic metal it mixes directions. It's left out where the anisotropy is extreme, or puts it above the mobility for every choice of axes. The ballistic conductance is per area of the named plane. x lies along a, y in the plane of a and b, and z at right angles to both.", "tests": "Our tests, as shares of a Hall tensor's largest component (or of 0.5e-10 m³/C, if that is more), for assumed scattering: in the main method, finer meshes and sheets moved about 4,000 metals' tensors at 0 K by a median 0.3%, about one in 100 by over 10%, and the worst by 56%. Our own sum over the triangles stands in for the orbits where the usual sheets failed, where ρλ differs over tenfold between directions, or where the tensors at 0 and 295 K lie very far apart. In PBEsol, VASP with BoltzTraP2 repeated 131 cells of up to 8 atoms within a median 2.5% for equal paths and 5% for equal times, though a tenth were over about 20% off, and the worst 73%. The finer settings moved the mean transverse magnetoresistance at 100 T nm by a median 0.3% of itself and up to 20%, where it's over 0.001%. HSE06's k-mesh is twice as coarse as the others', and neither it nor the phonons' meshes were tested.", "lab_check": "Our Hall coefficients missed their lab check, which was fixed beforehand for equal paths. In 15 nonmagnetic compounds at room temperature, two of them silicides and none an aluminide, the main method's differed from the measured ones by a median 59%, with one sign wrong, and 5 of 14 elements' signs were wrong too. For equal times the compounds' differed by 57%, with no sign wrong. With the phonons' own scattering they differed by 39%, with no sign wrong, in the 14 that gave a value. Most of the measurements are of films or were read off figures, and three doubtful ones were left out. Other studies of three of our worst misses, which we looked for only afterwards, differ from those used by up to tenfold and lie nearer to ours, so these figures may overstate our errors up to twofold.", "doubts": ["Some of these results are doubtful; see the notes after them."], "with_the_phonons'_scattering": "Its phonons weren't calculated, so its stability is unchecked too.", "Hall_coefficient_at_295_K_for_assumed_scattering_1e-10_m3_C": {"r²SCAN": {"equal_mean_free_paths": 7.85, "equal_relaxation_times": 4.92}, "PBEsol": {"equal_mean_free_paths": 7.73, "equal_relaxation_times": 3.21}, "LAK": {"equal_mean_free_paths": 4.94, "equal_relaxation_times": 3.07}, "HSE06": {"equal_mean_free_paths": 7.29, "equal_relaxation_times": 5.21}, "r²SCAN with spin–orbit coupling": {"equal_mean_free_paths": 7.79, "equal_relaxation_times": 3.95}}, "its_mean_for_equal_paths": {"sign": "All 5 methods with a value have it positive, though they share that assumption.", "range_across_methods_1e-10_m3_C": 2.91, "as_percent_of_their_mean_size": 41.0}, "from_that_mean": {"r²SCAN": {"sign": "as of holes", "Hall_density_1e22_per_cm3": 0.795, "Hall_density_per_atom": 0.148, "Hall_mobility_for_each_nm_of_path_cm2_V_s": 3.03}, "PBEsol": {"sign": "as of holes", "Hall_density_1e22_per_cm3": 0.808, "Hall_density_per_atom": 0.15, "Hall_mobility_for_each_nm_of_path_cm2_V_s": 2.89}, "LAK": {"sign": "as of holes", "Hall_density_1e22_per_cm3": 1.26, "Hall_density_per_atom": 0.235, "Hall_mobility_for_each_nm_of_path_cm2_V_s": 1.89}, "HSE06": {"sign": "as of holes", "Hall_density_1e22_per_cm3": 0.856, "Hall_density_per_atom": 0.159, "Hall_mobility_for_each_nm_of_path_cm2_V_s": 2.72}, "r²SCAN with spin–orbit coupling": {"sign": "as of holes", "Hall_density_1e22_per_cm3": 0.802, "Hall_density_per_atom": 0.149, "Hall_mobility_for_each_nm_of_path_cm2_V_s": 2.91}}, "by_band_in_r²SCAN_for_equal_paths": {"about": "The bands near the Fermi level, upwards in energy, but for those with next to no part. Two that a screw axis sticks together on a face of the zone count as one.", "bands": [{"percent_of_the_conductivity": 3.2, "part_of_the_mean_Hall_coefficient_1e-10_m3_C": 1.03}, {"percent_of_the_conductivity": 6.0, "part_of_the_mean_Hall_coefficient_1e-10_m3_C": 1.43}, {"percent_of_the_conductivity": 42.4, "part_of_the_mean_Hall_coefficient_1e-10_m3_C": 23.7}, {"percent_of_the_conductivity": 48.3, "part_of_the_mean_Hall_coefficient_1e-10_m3_C": -18.1}, {"percent_of_the_conductivity": 0.1, "part_of_the_mean_Hall_coefficient_1e-10_m3_C": -0.216}]}, "magnetoresistance": {"about": "The rise of the resistivity in a field, in % and to no finer than 0.001, for equal paths. It depends only on the field times the path. A mean is over fields and currents along x, y and z. These values have no lab check.", "transverse_mean": {"r²SCAN": {"100 T nm": 8.7, "1000 T nm": 220.0}, "PBEsol": {"100 T nm": 8.6, "1000 T nm": 210.0}, "LAK": {"100 T nm": 7.9, "1000 T nm": 220.0}, "HSE06": {"100 T nm": 9.0, "1000 T nm": 230.0}, "r²SCAN with spin–orbit coupling": {"100 T nm": 8.4, "1000 T nm": 220.0}}, "longitudinal_mean": {"r²SCAN": {"100 T nm": 5.5, "1000 T nm": 45.0}, "PBEsol": {"100 T nm": 5.7, "1000 T nm": 47.0}, "LAK": {"100 T nm": 4.9, "1000 T nm": 39.0}, "HSE06": {"100 T nm": 5.6, "1000 T nm": 42.0}, "r²SCAN with spin–orbit coupling": {"100 T nm": 5.3, "1000 T nm": 44.0}}}, "Fermi_surface": {"r²SCAN": {"rho_lambda_1e-16_ohm_m2": 25.9, "mean_speed_1e5_m_s": 6.96, "ballistic_conductance_1e15_S_m2": {"(001)": 0.287, "(110)": 0.286, "(111)": 0.292}}, "PBEsol": {"rho_lambda_1e-16_ohm_m2": 26.7, "mean_speed_1e5_m_s": 6.58, "ballistic_conductance_1e15_S_m2": {"(001)": 0.28, "(110)": 0.278, "(111)": 0.282}}, "LAK": {"rho_lambda_1e-16_ohm_m2": 26.2, "mean_speed_1e5_m_s": 6.99, "ballistic_conductance_1e15_S_m2": {"(001)": 0.284, "(110)": 0.284, "(111)": 0.289}}, "HSE06": {"rho_lambda_1e-16_ohm_m2": 26.8, "mean_speed_1e5_m_s": 7.62, "ballistic_conductance_1e15_S_m2": {"(001)": 0.277, "(110)": 0.277, "(111)": 0.284}}, "r²SCAN with spin–orbit coupling": {"rho_lambda_1e-16_ohm_m2": 26.7, "mean_speed_1e5_m_s": 6.84, "ballistic_conductance_1e15_S_m2": {"(001)": 0.278, "(110)": 0.277, "(111)": 0.284}}}, "at_0_K": {"Hall_coefficient_1e-10_m3_C": {"r²SCAN": {"equal_mean_free_paths": 15.2, "equal_relaxation_times": 8.14}}, "largest_change_of_a_component_with_finer_meshes_and_sheets_in_r²SCAN": {"equal_mean_free_paths": {"1e-10_m3_C": 0.019, "percent_of_the_largest_component": 0.1}, "equal_relaxation_times": {"1e-10_m3_C": 0.005, "percent_of_the_largest_component": 0.1}}}, "copper_calculated_likewise": {"Hall_coefficient_at_295_K_1e-10_m3_C": {"with_the_phonons'_scattering": {"r²SCAN": -0.399, "PBEsol": -0.389, "RPBE": -0.477}, "equal_mean_free_paths": {"r²SCAN": -0.357, "PBEsol": -0.358, "LAK": -0.35, "HSE06": -0.375}, "equal_relaxation_times": {"r²SCAN": -0.452, "PBEsol": -0.453, "LAK": -0.444, "HSE06": -0.472}}, "transverse_magnetoresistance_at_100_T_nm_percent": {"r²SCAN": 0.027, "PBEsol": 0.027, "LAK": 0.027, "HSE06": 0.028}}, "structure_in_r²SCAN": {"conventional_cell": {"lengths_A": [8.5815, 8.5815, 8.5815], "angles_deg": [90.0, 90.0, 90.0]}, "primitive_vectors_A": [[-4.2908, 4.2908, 4.2908], [4.2908, -4.2908, 4.2908], [4.2908, 4.2908, -4.2908]], "fractional_sites": [["Y", 0.5, 0.5, 0.5], ["Y", 0.0, 0.0, 0.5], ["Y", 0.0, 0.5, 0.0], ["Y", 0.5, 0.0, 0.0], ["Pd", 0.0, 0.0, 0.0], ["Ga", 0.5, 0.75, 0.25], ["Ga", 0.5, 0.25, 0.75], ["Ga", 0.25, 0.5, 0.75], ["Ga", 0.75, 0.5, 0.25], ["Ga", 0.75, 0.25, 0.5], ["Ga", 0.25, 0.75, 0.5], ["Ga", 0.0, 0.2978, 0.2978], ["Ga", 0.0, 0.7022, 0.7022], ["Ga", 0.2978, 0.0, 0.2978], ["Ga", 0.7022, 0.0, 0.7022], ["Ga", 0.2978, 0.2978, 0.0], ["Ga", 0.7022, 0.7022, 0.0]]}, "notes_on_the_results": {"doubts": ["In r²SCAN its bands' parts of the mean Hall coefficient for equal paths nearly cancel, so unequal scattering could change even its sign."]}, "run_times": ["r²SCAN relaxation of the crystal, with a search for lower electronic states, in our DFT code (17 atoms): 92 s on 32 vCPUs (Intel Xeon).", "r²SCAN Fermi sheets at 295 K, with their orbits in a magnetic field, in our DFT code, in which at least one calculation stopped for want of memory: 61 s on 16 vCPUs (AMD EPYC).", "r²SCAN Fermi sheets at 295 K, with their orbits in a magnetic field, in our DFT code (17 atoms): 149 s on 16 vCPUs (Intel Xeon).", "r²SCAN Fermi sheets at 0 K, with their orbits in a magnetic field, in our DFT code, 2 runs (17 atoms): 122 to 126 s each on 16 vCPUs (Intel Xeon).", "PBEsol Fermi sheets at 295 K, with their orbits in a magnetic field, in our DFT code, in which at least one calculation stopped for want of memory: 49 s on 16 vCPUs (AMD EPYC).", "PBEsol Fermi sheets at 295 K, with their orbits in a magnetic field, in our DFT code (17 atoms): 207 s on 16 vCPUs (AMD EPYC 9755).", "LAK Fermi sheets at 295 K, with their orbits in a magnetic field, in our DFT code, in which at least one calculation stopped for want of memory: 148 s on 16 vCPUs (Intel Xeon).", "LAK Fermi sheets at 295 K, with their orbits in a magnetic field, in our DFT code (17 atoms): 96 s on 16 vCPUs (Intel Xeon).", "HSE06 Fermi sheets at 295 K, with their orbits in a magnetic field, in our DFT code, in which at least one calculation stopped for want of memory: 142 s on 16 vCPUs (Intel Xeon).", "HSE06 Fermi sheets at 295 K, with their orbits in a magnetic field, in our DFT code (17 atoms): 150 s on 16 vCPUs (Intel Xeon).", "r²SCAN with spin–orbit coupling Fermi sheets at 295 K, with their orbits in a magnetic field, in our DFT code, in which at least one calculation stopped for want of memory: 331 s on 16 vCPUs (Intel Xeon).", "r²SCAN with spin–orbit coupling Fermi sheets at 295 K, with their orbits in a magnetic field, in our DFT code (17 atoms): 99 s on 16 vCPUs (AMD EPYC).", "r²SCAN Fermi sheets at 295 K, for the sum over their triangles, in our DFT code (17 atoms): 1,855 s on 16 vCPUs (Intel Xeon).", "PBEsol Fermi sheets at 295 K, for the sum over their triangles, in our DFT code (17 atoms): 871 s on 16 vCPUs (AMD EPYC 9755).", "LAK Fermi sheets at 295 K, for the sum over their triangles, in our DFT code (17 atoms): 631 s on 16 vCPUs (Intel Xeon).", "HSE06 Fermi sheets at 295 K, for the sum over their triangles, in our DFT code (17 atoms): 1,651 s on 16 vCPUs (AMD EPYC).", "r²SCAN with spin–orbit coupling Fermi sheets at 295 K, for the sum over their triangles, in our DFT code, in which at least one calculation stopped for want of memory: 99 s on 16 vCPUs (Intel Xeon).", "r²SCAN with spin–orbit coupling Fermi sheets at 295 K, for the sum over their triangles, in our DFT code (17 atoms): 2,335 s on 32 vCPUs (Intel Xeon)."]}